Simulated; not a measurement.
{"property": "core-level binding energies and their shifts (XPS)", "surface": "hydroxylated anatase TiO₂(001), with 4.7 terminal OH per nm²", "species": "SiHCl3 (trichlorosilane), adsorbed whole. Its Si is bonded to 1 O of the surface; 2 of its Cl are each bonded to 1 Ti of the surface. It accepts 1 hydrogen bond. Within the slab 1 Ti–O bond formed.", "structure_from": "r²SCAN+rVV10 in our DFT code relaxed it, after a search with a learned potential. It's the lowest structure found in which the adsorbate stays whole, and its reactions, which may lead lower, weren't searched for. In that functional it lies at -0.86 eV from the clean slab and the free adsorbate.", "series": ["Core levels after adsorption of the chlorosilanes on hydroxylated anatase TiO₂(001), with 4.7 terminal OH per nm², changing the number of Cl", "Core levels after adsorption of SiHCl3 on hydroxylated crystalline oxides, changing the oxide"], "slab": "The slab was cut from the bulk crystal, with 4 trilayers, of which the lowest 2 are held. Split water has opened every third row of its Ti–O–Ti bridges, at places that were sought with the learned potential PET-MAD and ranked in r²SCAN+rVV10. Its back has the same ending, which is held too. Here its cell has 13 H, 78 O, 36 Ti, Si and 3 Cl in all, on 1.28 nm², which makes 0.78 of the added species per nm². The spacing of the opened rows is this cell's, and the slab leaves out the real clean face's reconstruction. One OH in six gives no hydrogen bond.", "definition": "A binding energy is the energy that takes one electron out of that atom's core shell, with the other electrons relaxed and the nuclei held, as in the main line of an X-ray photoelectron spectrum (XPS). It counts from the clean face's vacuum level, with the substrate's own lines held where they are on the clean face, as spectra are aligned in practice. A measured spectrum counts from the sample's Fermi level, and so lies several eV lower, so it's the distances between the lines here, the substrate's included, that compare with one. A shift is this line less the other, so that a positive one is a higher binding energy. Its initial-state part is the change in the depth of the shell's Kohn–Sham level without a hole, and its final-state part is the rest, which is negative where the hole is better screened. Satellites, multiplets and vibrations are left out.", "method": "Plane-wave PAW DFT in VASP 6.6.1, in r²SCAN, HSE06 and PBEsol, all on that one structure, with a cutoff of 450 eV, real-space projectors, Gaussian smearing of 0.05 eV, a shifted 2×2 mesh, and the Coulomb kernel cut off across the vacuum. The PAW files are H, O, Ti_sv, Si_GW and Cl_GW. Each energy is the difference of two self-consistent total energies, with and without the hole (ΔSCF). The hole is spherical and has no spin, and the rest of the core is frozen. The runs have no spin. The electron leaves the slab. Our own classical correction turns the thin slab, with a hole in every cell, into a thick solid with one hole. It treats the hole as a charge in a layered dielectric (after Komsa and Pasquarello, Phys. Rev. Lett. 110, 095505, 2013), whose permittivity is the slab's own answer to a field in r²SCAN. With a hole the bands' fillings are held, with few or no empty bands, so VASP's warnings of too few bands and of their order are expected. The energy is minimised until a step gains under 3 meV, or for at most 16 steps (twice, if those still gain over 30), in PBEsol from the ground state's orbitals, and then in each other functional from the last one's. That aims at the state which grows out of the ground state, though where the hole pulls an empty level down, electrons can drift into it. HSE06 took one point of that mesh, plus r²SCAN's change from there to the whole mesh. Charges are Bader's, from critic2, and count the hole's own. They're only a rough guide to a shift, since a hole makes its atom's basin swell, and the border between two atoms of one element moves easily. So a species' gain of Bader electrons overstates what the hole draws from the slab, most of all where its atom is bonded to the surface. A bond here is a distance within about 0.4 Å of the sum of two covalent radii.", "scale": "The calculation gives only differences, so each functional is made to match one measured line of each element, which no shift depends on: Si 2p3/2 at 107.1 eV in SiH4 gas (our estimate from the 107.3 eV that Ozaki et al., 2016 give for Si 2p, which we take for the doublet's centre); Cl 2p3/2 at 207.39 eV in HCl gas (as given by Beach, 1985); Ti 2p3/2 at 453.8 eV from the Fermi level in titanium (as given by the X-Ray Data Booklet), with HSE06 made to match r²SCAN on TiCl4 gas instead; O 1s at 539.9 eV in H2O gas (as given by Ozaki et al., 2016). ", "known_errors": "Our lab check was on OH, water and small molecules on oxides, half of them on TiO₂. r²SCAN missed 14 measured shifts between two lines of one element in one sample by 0.30 eV on average, or 11% of their mean size (HSE06 by 0.31 eV and PBEsol by 0.29 eV), and by 1.1 at most, and had the right sign in 14 of the 14 of 0.2 eV or more. It missed 4 distances between lines of unlike elements by 0.34 eV on average, or 0.16% (HSE06 by 0.26 eV and PBEsol by 0.53 eV), and by 0.5 at most. That met our own marks. It had no case like this one, with such a species on this sort of substrate, so these values' errors may be larger. A transition metal's own line in a compound is less sure: r²SCAN missed 6 measured shifts of Ti, Cr, Fe and Co between gases by 0.45 eV on average, or 18% (HSE06 by 0.30 eV). The scale of Ti is set in a metallic crystal, and carries over to other materials less well. On such scales r²SCAN's binding energies of gases were off from measurements by -0.1 to +0.1 eV for Sn, -1.2 to -0.3 eV for Ti, -1.1 to -0.3 eV for Cr, +0.3 to +0.4 eV for Fe and +0.2 to +0.9 eV for Co (at most 0.3%), and no other element was tested. A distance between such a line and another element's has that error too, and shifts between like compounds should be surer. On the molecules by which we chose the PAW files, r²SCAN's shifts differed on average from those of all-electron PySCF, whose whole core relaxes, by 0.18 eV for Si (7%; 6 molecules; 0.11 eV in the final-state part alone), 0.09 eV for Cl (3%; 7 molecules; 0.03 eV in the final-state part alone), 0.09 eV for Ti (3%; 3 molecules; 0.10 eV in the final-state part alone) and 0.03 eV for O (2%; 8 molecules; 0.05 eV in the final-state part alone). In tests on a few insulators and semiconductors, a line moved by 0.03 eV on average and 0.16 at most with the holes twice as far apart, at the same coverage (21 holes, in PBEsol); by 0.03 eV on average and 0.10 at most with a thicker slab (9 holes, in PBEsol); by 0.01 eV on average and 0.08 at most with a finer k-mesh (15 holes, in PBEsol); by 0.03 eV on average and 0.13 at most with a cutoff of 600 eV and exact projectors (9 holes, in r²SCAN). Between our thin slabs of one compound, the distance of the substrate's own lines from each other varies by up to about 0.4 eV (0.7 in SrTiO₃). No shift of a surface species from a free molecule was checked against measurements, and such a one also has the error of the face's vacuum level. The lines are for this coverage, and include the field of the species in the other cells. In three PBEsol tests outside metals, a quarter of the coverage moved a line by 0.14 to 0.37 eV, or 14 to 27% of the species' change to the vacuum level. A line also depends on its structure: bonds 0.02 Å shorter moved one molecule's Hf 4f by 0.22 eV.", "substrate": {"about": "Its own lines are of a hole on one atom near the clean slab's middle, which is only 5 Å under its outermost atoms, moved by their initial-state shifts to the mean of that element's atoms there.", "binding_energy_eV": {"Ti 2p3/2": {"r²SCAN": 463.5, "HSE06": 463.84, "PBEsol": 463.03}, "O 1s": {"r²SCAN": 535.65, "HSE06": 535.76, "PBEsol": 535.69}}, "standard_deviation_of_those_atoms'_levels_in_r²SCAN_eV": {"Ti": 0.06, "O": 0.12}, "electronic_permittivity_in_the_slab's_middle_in_r²SCAN": 5.7, "change_of_the_vacuum_level_from_the_clean_face's_in_r²SCAN_eV": 0.08}, "lines": [{"line": "Si 2p3/2", "atom": "Si1", "which_is": "Si in SiHCl3, bonded to H and 3 Cl, and to O of the surface", "atoms_like_it_with_itself": 1, "bond_lengths_ang": {"H": [1.46], "Cl": [2.05, 2.28, 2.29], "surface O": [1.65]}, "height_over_the_clean_face's_outermost_heavy_atom_ang": 0.9, "binding_energy_eV": {"r²SCAN": 108.09, "HSE06": 108.25, "PBEsol": 107.85}, "shifts": [{"from": "free SiHCl3's Si bonded to H and 3 Cl", "eV": {"r²SCAN": -1.45, "HSE06": -1.35, "PBEsol": -1.53}, "initial-state_part_in_r²SCAN_eV": -0.07, "final-state_part_in_r²SCAN_eV": -1.38}], "in_r²SCAN": {"bader_charge_without_and_with_the_hole_e": [2.87, 2.37], "species'_gain_of_bader_electrons_with_the_hole": 0.32, "correction_for_the_hole's_images_already_included_eV": 2.68}}, {"line": "Cl 2p3/2", "atom": "Cl2", "which_is": "Cl in SiHCl3, bonded to Si, and to Ti of the surface", "atoms_like_it_with_itself": 2, "bond_lengths_ang": {"Si": [2.29], "surface Ti": [2.51]}, "height_over_the_clean_face's_outermost_heavy_atom_ang": 0.8, "binding_energy_eV": {"r²SCAN": 204.6, "HSE06": 204.67, "PBEsol": 204.57}, "shifts": [{"from": "free SiHCl3's Cl bonded to Si", "eV": {"r²SCAN": -2.0, "HSE06": -1.92, "PBEsol": -2.02}, "initial-state_part_in_r²SCAN_eV": -0.2, "final-state_part_in_r²SCAN_eV": -1.8}], "in_r²SCAN": {"bader_charge_without_and_with_the_hole_e": [-0.7, 0.01], "species'_gain_of_bader_electrons_with_the_hole": 0.21, "correction_for_the_hole's_images_already_included_eV": 2.63}}, {"line": "Cl 2p3/2", "atom": "Cl3", "which_is": "Cl in SiHCl3, bonded to Si", "atoms_like_it_with_itself": 1, "bond_lengths_ang": {"Si": [2.05]}, "height_over_the_clean_face's_outermost_heavy_atom_ang": 1.8, "binding_energy_eV": {"r²SCAN": 205.14, "HSE06": 205.2, "PBEsol": 205.07}, "shifts": [{"from": "free SiHCl3's Cl bonded to Si", "eV": {"r²SCAN": -1.46, "HSE06": -1.4, "PBEsol": -1.52}, "initial-state_part_in_r²SCAN_eV": -0.17, "final-state_part_in_r²SCAN_eV": -1.29}], "in_r²SCAN": {"bader_charge_without_and_with_the_hole_e": [-0.74, 0.03], "species'_gain_of_bader_electrons_with_the_hole": 0.16, "correction_for_the_hole's_images_already_included_eV": 2.8}}, {"line": "Ti 2p3/2", "atom": "Ti4", "which_is": "surface Ti bonded to 5 O, and to Cl of the species", "atoms_like_it_with_itself": 2, "bond_lengths_ang": {"O": [1.76, 1.9, 1.92, 1.98, 2.14], "species Cl": [2.51]}, "height_over_the_clean_face's_outermost_heavy_atom_ang": -1.6, "binding_energy_eV": {"r²SCAN": 463.46, "HSE06": 463.75, "PBEsol": 463.0}, "shifts": [{"from": "the substrate's own line", "eV": {"r²SCAN": -0.04, "HSE06": -0.09, "PBEsol": -0.03}, "initial-state_part_in_r²SCAN_eV": -0.11, "final-state_part_in_r²SCAN_eV": 0.07}], "in_r²SCAN": {"bader_charge_without_and_with_the_hole_e": [2.29, 2.08], "range_of_the_like_atoms'_initial-state_shifts_from_this_one_eV": [0.0, 0.3], "correction_for_the_hole's_images_already_included_eV": 2.35}}, {"line": "O 1s", "atom": "O5", "which_is": "surface O bonded to 2 Ti, and to Si of the species", "atoms_like_it_with_itself": 1, "bond_lengths_ang": {"Ti": [2.05, 2.14], "species Si": [1.65]}, "height_over_the_clean_face's_outermost_heavy_atom_ang": -0.7, "binding_energy_eV": {"r²SCAN": 536.84, "HSE06": 536.94, "PBEsol": 536.82}, "shifts": [{"from": "the substrate's own line", "eV": {"r²SCAN": 1.18, "HSE06": 1.18, "PBEsol": 1.14}, "initial-state_part_in_r²SCAN_eV": 0.37, "final-state_part_in_r²SCAN_eV": 0.81}], "in_r²SCAN": {"bader_charge_without_and_with_the_hole_e": [-1.45, -0.88], "correction_for_the_hole's_images_already_included_eV": 2.49}}, {"line": "Ti 2p3/2", "atom": "Ti6", "which_is": "surface Ti bonded to 6 O", "atoms_like_it_with_itself": 1, "bond_lengths_ang": {"O": [1.8, 1.83, 1.95, 1.99, 2.08, 2.14]}, "height_over_the_clean_face's_outermost_heavy_atom_ang": -1.5, "binding_energy_eV": {"r²SCAN": 463.34, "HSE06": 463.63, "PBEsol": 462.89}, "shifts": [{"from": "the substrate's own line", "eV": {"r²SCAN": -0.16, "HSE06": -0.21, "PBEsol": -0.15}, "initial-state_part_in_r²SCAN_eV": -0.41, "final-state_part_in_r²SCAN_eV": 0.25}], "in_r²SCAN": {"bader_charge_without_and_with_the_hole_e": [2.34, 2.14], "correction_for_the_hole's_images_already_included_eV": 2.36}}, {"line": "O 1s", "atom": "O7", "which_is": "surface O bonded to H and 2 Ti", "atoms_like_it_with_itself": 1, "bond_lengths_ang": {"H": [0.97], "Ti": [1.9, 2.14]}, "height_over_the_clean_face's_outermost_heavy_atom_ang": -1.3, "binding_energy_eV": {"r²SCAN": 536.99, "HSE06": 537.09, "PBEsol": 536.91}, "shifts": [{"from": "the substrate's own line", "eV": {"r²SCAN": 1.34, "HSE06": 1.33, "PBEsol": 1.23}, "initial-state_part_in_r²SCAN_eV": 0.29, "final-state_part_in_r²SCAN_eV": 1.05}], "in_r²SCAN": {"bader_charge_without_and_with_the_hole_e": [-1.29, -0.89], "correction_for_the_hole's_images_already_included_eV": 2.39}}], "agreement_of_the_functionals": {"shifts_whose_sign_they_agree_on": 6, "shifts_whose_sign_they_disagree_on": 0, "other_shifts_within_0.1_eV_of_zero_in_one_or_more": 1, "their_mean_span": "0.10 eV, or 9% of the shifts' mean size"}, "clean_face's_top_atoms'_binding_energies_in_r²SCAN_eV": ["O bonded to H and Ti, 0.1 Å deep: 536.17", "O bonded to H and Ti, 0.1 Å deep: 536.97", "Ti bonded to 5 O, 1.7 Å deep: 463.21", "O bonded to 2 Ti, 0.9 Å deep: 535.73", "O bonded to 3 Ti, 1.9 Å deep: 535.79", "O bonded to 3 Ti, 3.5 Å deep: 535.63"], "structure": {"about": "In Å, with z along the outward normal. The atoms with lines are numbered, and the rest of the species and the slab's nearest atoms follow.", "cell_ang": [[11.325, 0.0, 0.0], [0.0, 11.325, 0.0], [0.0, 0.0, 23.0]], "atoms": ["Si1 0.00 0.00 0.00", "Cl2 0.62 2.21 -0.13", "Cl3 -1.81 0.46 0.85", "Ti4 0.13 1.87 -2.57", "O5 0.07 -0.06 -1.65", "Ti6 0.08 5.43 -2.46", "O7 0.26 -3.77 -2.25", "H 1.15 -0.24 0.87", "Cl -0.43 -2.24 0.03", "H 0.45 -3.87 -1.30", "O 0.07 3.63 -2.51", "O 0.13 5.60 -0.64", "O 1.98 1.66 -2.98", "Ti 0.08 -1.90 -2.56", "O -1.74 1.66 -2.95", "O -1.81 5.57 -2.91", "O 0.11 1.72 -4.54", "O 2.03 5.51 -2.91", "O 0.10 5.65 -4.53", "H -2.82 -2.42 -0.35", "H 0.16 4.85 -0.03", "O 1.95 -1.65 -2.91", "O 0.08 -2.00 -4.44", "O -1.80 -1.76 -2.89", "Ti 1.98 1.81 -4.93", "Ti -1.74 1.82 -4.92", "Ti -1.77 5.59 -4.87", "Ti 1.97 5.60 -4.88", "O -3.58 -2.59 -0.93", "O -3.72 0.13 -1.88", "O 2.03 7.47 -5.30"]}, "run_times": ["the ground state of a slab in VASP, in PBEsol and then r²SCAN, with its answer to a field (131 atoms): 1,258 s on 16 vCPUs (Intel Xeon).", "the ground state of a slab in VASP, in PBEsol and then r²SCAN and then HSE06 (131 atoms): 4,429 s on 16 vCPUs (AMD EPYC).", "a core hole of a slab in VASP, in PBEsol and then r²SCAN, 7 runs (131 atoms): 734 to 1,226 s each on 16 vCPUs (AMD EPYC, Intel Xeon).", "a core hole of a slab in VASP, in PBEsol and then r²SCAN and then HSE06, 7 runs (131 atoms): 1,890 to 3,823 s each on 16 vCPUs (AMD EPYC, Intel Xeon)."]}